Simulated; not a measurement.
{"formula": "RuZn3", "space_group": "I4/mmm", "property": "electron–phonon coupling and superconductivity", "method": {"name": "An attempt at harmonic phonons and their coupling to the electrons by linear response in r²SCAN, without spin–orbit coupling, and then at the isotropic Eliashberg equations, with an assumed μ* of 0.13, the conventional value (arXiv:cond-mat/9604124), which we take at the phonons' root mean square energy", "program": "dft", "known_error": "In our tests on 39 superconductors it gave 0.3 to 5.5 times the measured transition temperature, and typically 1.3 times, on 20 its λ was typically 1.5 times the value inferred from experiment, and a few metals that hardly superconduct, or don't, got transitions of up to 12 K."}, "notes": ["The remaining notes are on the crystal's structure and ground state.", "r²SCAN can give a metal moments that are too large, or that the real one lacks, and can choose the wrong order."], "caution": "Some of these results are doubtful; see the notes after them.", "structure": {"cell": {"a": 3.717, "c": 15.643}, "sites": [["Ru", "4e", 0, 0, 0.119], ["Zn", "4c", 0, 0.5, 0], ["Zn", "4d", 0, 0.5, 0.25], ["Zn", "4e", 0, 0, 0.3714]], "relaxed_in": "r²SCAN", "starting_structure": "a measured one from the Crystallography Open Database"}, "values": {"electron_phonon_coupling_lambda": null, "superconducting_temperature_K": null}, "ground_state": {"method": "r²SCAN", "program": "dft", "energy_above_hull_meV_per_atom": 0, "magnetic_order": "antiferromagnetic"}, "notes_on_the_results": {"notes": ["No value is given. The ground state has moments, which a run in PBEsol didn't keep, and this calculation is of the crystal without them.", "The run's numbers follow all the same. They may be far off.", "The DFT code relaxed the crystal again in r²SCAN, where its volume is 0.5% smaller and its cell's proportions change by 3%. Linear response gave its harmonic phonons and their coupling to the electrons, on a mesh that stands for a supercell 11 Å wide. The electrons' smearing of 0.4 eV, with which the phonons were calculated, can hide a weak charge-density wave. For the sums over the Fermi surface, the phonons and their coupling were interpolated onto a much denser mesh.", "Coupling: λ = 0.60, with 0.42 states per eV per atom at r²SCAN's Fermi level. The phonons that couple have a logarithmic mean of 11.0 meV and a root mean square of 13.2 meV, so λ⟨ω²⟩ = 105 meV². That product goes inversely as the mass of the atoms that move, so it weighs light atoms most, and compares the strength of scattering only between crystals of like masses. The highest phonon is 33.6 meV.", "Phonons under 10.6 meV give half of λ. By wavevector, the 33% of the zone that couples most strongly gives half. The three lowest of the 24 branches give 62%. By the atoms that move, Ru gives 0.27 and Zn gives 0.33.", "Transition: the isotropic Eliashberg equations give 1.9 K with an assumed repulsion of μ* = 0.13 at the phonons' root mean square energy, 2.7 K with 0.10 and 1.2 K with 0.16. McMillan's formula gives 2.0 K, and Allen and Dynes's 2.1 K.", "The anisotropic equations, which let the gap vary over the Fermi surface as it can in a clean crystal, and follow the density of states away from the Fermi level, give 2.8 K. At a quarter of that temperature, the middle 90% of the states at the Fermi level have gaps of 0.20 to 0.60 meV, a spread of 110% of their mean.", "The coupling makes the electrons 1 + λ = 1.60 times as heavy, and with that their heat capacity over the temperature is γ = 6.35 mJ/(mol K²) per formula unit. The bands alone give a plasma energy of E = 3.8 eV and a Fermi speed of v = 0.42 × 10⁶ m/s, in the mean over directions. Without defects, the London penetration depth is then ħc√(1 + λ)/E = 65 nm. Mitrović's fit gives a superconducting gap of Δ = 0.284 meV for the isotropic transition, and so a coherence length of ħv/(πΔ(1 + λ)) = 195 nm.", "With an eighth of the points on the mesh for the Fermi surface, λ comes out 5% lower, and the transition 0.3 K lower. The full mesh's density of states is within 3% of the converged one. The phonons' own mesh wasn't refined. The phonons were calculated directly at none of the wavevectors that would double the primitive cell, so an instability there could be missed.", "The remaining notes are on the crystal's structure and ground state.", "Learned potentials relaxed some other structures of this formula and put them higher, and DFT didn't calculate them, so one may still be lower.", "The ground state leaves out spin–orbit coupling, which is strong on Ru, and can change or remove the moments, and with them the order and any gap."]}, "run_times": {"this_property": ["r²SCAN single point, 2 runs (8 atoms): 5 s (72 k-points) and 9 s (800 k-points) on 4 vCPUs (AMD EPYC).", "r²SCAN relaxation (8 atoms, 400 k-points, 6 steps): 15 s on 4 vCPUs (AMD EPYC).", "r²SCAN DFPT electron–phonon coupling with its ground state, Boltzmann resistivity and Eliashberg equations (8 atoms, 243 k-points, 9-point q-mesh, 4,608-point fine k- and q-mesh): 32 min on 16 vCPUs (AMD EPYC).", "Together these used 8.6 vCPU-hours."]}}